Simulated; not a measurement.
{"formula": "CuMg2InSe4", "space_group": "Cm", "property": "surface energy and band edges", "of": {"face": "(0 0 1)", "terminations": ["Mg, with Se at 0.60 Å beneath it as cut", "Cu, with Se at 1.21 Å beneath it as cut"]}, "method": {"name": "r²SCAN+rVV10 on a slab, with HSE06 for the band edges that are marked so", "program": "dft", "known_error": "In our tests on ten faces, ionisation energies were on average 0.4 eV off in HSE06 and 0.8 in r²SCAN, and up to 1.1 and 1.7 too low (MgO), and seven faces' affinities 0.3 and 0.4 eV off on average, and up to 0.9 and 1.2; the surface energy is untested."}, "notes": ["The cut breaks 6.3 Cu–Se (2.44 to 2.48 Å) and 3.2 Mg–Se (2.57 Å) bonds per nm², for the two new faces together.", "The slab's two sides differ, so its energy and stress are their means, and any pair of numbers is in the order of the terminations.", "The slab is bare and stoichiometric. A learned potential (PET-OMat) chose its cut and starting positions, from which r²SCAN+rVV10 relaxed it, with its middle held. A reconstruction may have been missed.", "The remaining notes are on the crystal's structure and ground state.", "r²SCAN+rVV10 puts Cu's and Ag's filled d levels too high, so such a compound's gap is typically 0.6 to 1.1 eV too narrow, and can close."], "values": {"mean_surface_energy_J_per_m2": 0.54, "ionisation_energy_eV": [4.35, 4.53], "electron_affinity_eV": [4.1, 4.28], "ionisation_energy_hse06_eV": [4.95, 5.04], "electron_affinity_hse06_eV": [3.92, 4.01], "mean_tensile_surface_stress_averaged_over_directions_N_per_m": -0.3, "outer_atoms_move_out_from_slab_middle_A": [{"Mg": -0.54}, {"Cu": -0.74}]}, "structure": {"cell": {"a": 15.263, "b": 4.158, "c": 7.186, "beta": 118.16}, "sites": [["Cu", "2a", 0, 0, 0], ["Mg", "2a", 0.247, 0, 0.587], ["Mg", "2a", 0.743, 0, 0.0988], ["In", "2a", 0.4896, 0, 0.5177], ["Se", "2a", 0.1809, 0, 0.194], ["Se", "2a", 0.4372, 0, 0.809], ["Se", "2a", 0.6842, 0, 0.6994], ["Se", "2a", 0.9367, 0, 0.2609]], "relaxed_in": "r²SCAN+rVV10", "starting_structure": "a calculated one, made by putting other elements into a structure from the Materials Project or the Crystallography Open Database and relaxing it with the learned potential PET-OMat", "slab": {"atoms": 24, "thickness_A": 19.0, "surface_cell": {"a": 4.16, "b": 7.91, "gamma": 74.8}}}, "ground_state": {"method": "r²SCAN+rVV10", "program": "dft", "energy_above_hull_meV_per_atom": 45, "magnetic_order": "none"}, "run_times": {"this_property": ["The learned potential PET-OMat, first guess at the structure, which DFT may not use (8 atoms): 10 s on 4 vCPUs (Intel Xeon).", "The learned potential PET-OMat, screening and relaxations of candidate slabs, 3 runs (at most 128 atoms): from 56 s (1 face) to 4.3 min (14 faces) on 16 vCPUs, summing to 6.4 min.", "r²SCAN+rVV10 single point, 20 runs: from 20 s (16 atoms, 96 k-points) to 6.9 min (80 atoms, 35 k-points, cell with vacuum) on 16 vCPUs (AMD EPYC), summing to 31 min.", "r²SCAN+rVV10 single point, 5 runs: from 27 s to 37 s (both of those: 8 atoms, 168 k-points) on 4 vCPUs, summing to 2.7 min.", "r²SCAN+rVV10 relaxation in a fixed cell (16 atoms, 18 k-points, cell with vacuum, 6 steps): 2.3 min on 4 vCPUs (Intel Xeon Platinum 8488C).", "r²SCAN+rVV10 relaxation in a fixed cell, 5 runs (cell with vacuum): from 28 s (16 atoms, 18 k-points, 5 steps) to 72 s (40 atoms, 12 k-points, 6 steps) on 16 vCPUs (AMD EPYC), summing to 4.1 min.", "r²SCAN+rVV10 single point with band energies, 3 runs (cell with vacuum): from 70 s (24 atoms, 28 k-points, bands at 32 k-points) to 90 s (40 atoms, 16 k-points, bands at 20 k-points) on 16 vCPUs (AMD EPYC), summing to 3.9 min.", "r²SCAN+rVV10 single point with band energies, 2 runs (8 atoms, bands at 1 k-point): 15 s (80 k-points) and 18 s (108 k-points) on 4 vCPUs (AMD EPYC).", "HSE06 single point (8 atoms, 80 k-points): 23 s on 16 vCPUs (AMD EPYC).", "HSE06 single point, 3 runs (cell with vacuum): from 6.9 min (16 atoms, 16 k-points) to 14 min (24 atoms, 9 k-points) on 16 vCPUs (AMD EPYC), summing to 28 min.", "Together these used 20 vCPU-hours.", "These runs were for 5 cuts of its faces together."]}}